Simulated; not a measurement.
{"formula": "Lu3AlO6", "space_group": "Cmc2_1", "property": "elastic stiffness", "method": {"name": "r²SCAN, from the stresses under strains of about 1% with the atoms relaxed, at 0 K", "program": "dft", "known_error": "In our tests of r²SCAN on semiconductors and insulators without moments, the bulk modulus was typically 6% from the measured one (167 crystals), and the shear modulus 4%, mostly too high (57)."}, "notes": ["The constants are the independent ones, in Voigt's notation, with x along a and y in the plane of a and b.", "The first three moduli are a polycrystal's, as Hill's means of Reuss's and Voigt's bounds, and they give the sound speeds and the Debye temperature. The hydrostatic bulk modulus is a single crystal's, in the limit of zero pressure. The minimum conductivity is Cahill's estimate of what vibrations alone would carry in the same solid fully disordered, at high temperature, and isn't the crystal's.", "An elastically stable crystal can still have unstable vibrations.", "The remaining notes are on the crystal's structure and ground state.", "The gap in r²SCAN is typically 20 to 30% too narrow, by our tests."], "values": {"bulk_modulus_GPa": 166, "shear_modulus_GPa": 76.9, "young_modulus_GPa": 200, "poisson_ratio": 0.3, "elastically_stable": true, "elastic_constants_GPa": {"C11": 303, "C12": 86.3, "C13": 100, "C22": 277, "C23": 101, "C33": 343, "C44": 68.7, "C55": 61.4, "C66": 56.7}, "density_g_per_cm3": 8.75, "hydrostatic_bulk_modulus_GPa": 165, "bulk_modulus_bounds_GPa": [165, 167], "shear_modulus_bounds_GPa": [74.0, 79.7], "universal_anisotropy_index": 0.39, "bulk_over_shear_modulus": 2.16, "young_moduli_along_x_y_z_GPa": [260, 236, 289], "linear_compressibilities_along_x_y_z_per_TPa": [2.1, 2.37, 1.6], "longitudinal_sound_speed_km_per_s": 5.54, "transverse_sound_speed_km_per_s": 2.96, "mean_sound_speed_km_per_s": 3.31, "debye_temperature_K": 427, "minimum_lattice_thermal_conductivity_W_per_m_K": 1.2}, "structure": {"cell": {"a": 8.642, "b": 10.806, "c": 5.269}, "sites": [["Lu", "4a", 0, 0.1023, 0], ["Lu", "8b", 0.192, 0.3947, 0.0486], ["Al", "4a", 0, 0.3049, 0.5818], ["O", "4a", 0, 0.2852, 0.2499], ["O", "4a", 0, 0.4572, 0.7091], ["O", "8b", 0.1553, 0.2367, 0.7508], ["O", "8b", 0.1609, 0.0178, 0.2749]], "relaxed_in": "r²SCAN", "starting_structure": "a calculated one from the Materials Project"}, "ground_state": {"method": "r²SCAN", "program": "dft", "energy_above_hull_meV_per_atom": 30, "magnetic_order": "none"}, "run_times": {"this_property": ["r²SCAN relaxation in a fixed cell for the elastic constants, 7 runs (20 atoms, 90 k-points): from 11 s (1 step) to 41 s (5 steps) on 16 vCPUs (AMD EPYC), summing to 3.9 min."]}}